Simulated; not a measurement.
{"formula": "Sc2O3", "space_group": "Ia-3", "property": "a dopant's or impurity's charge states, levels and formation energy", "of": {"defect": "W on Sc's site", "site": ["Sc", "8a", 0, 0, 0]}, "series": ["Guests on Sc's site in Sc2O3 (Ia-3)", "W on Sc's site in different crystals"], "results": {"r²SCAN": {"method": {"name": "r²SCAN supercell at one k-point, searched from several starting structures in PBEsol, corrected for its size, and set against HSE06's band edges, with the energies of the states that are stable or nearly so from a larger supercell of 160 atoms", "program": "VASP 6.6.1 for the supercells and the alignment of the band edges, and our DFT code for the host's permittivities, gap in HSE06 and competing phases, with our own scripts for the search, the relaxations and the size correction", "known_error": "As it's run here, against 33 measured levels of 4d and 5d metals on a site (21 in Si or Ge), this method was 0.18 eV off on average, or 14% of the gap (35% at worst), and mostly too high, where guessing mid-gap is 26% off. Any that it didn't find in the gap (5) count as at its edge. That passed our mark. The tests of the method as it's run here weren't blind: the calculation, and our rules for which values count, were refined after results on those cases had been seen, though nothing was fitted to them. Formation energies were checked only for 8 interstitial 3d metals in Si, and were 0.43 eV (16%) from measured ones on average, and mostly too low.", "formation_energies": "They are VASP's, all lowered by 0.22 eV, which is our DFT code's difference from it on single points at a charge of +2, each with its own elements. That is because VASP's PAW files here are lighter. At a charge of −2 the shifted energy still lies about 0.18 eV below our DFT code's."}, "values": {"host_band_gap_in_HSE06_eV": 5.69, "stable_charges": [3, 2, 1, 0, -1, -2], "transition_levels": [{"charges": "+3/+2", "above_valence_band_eV": 2.6, "below_conduction_band_eV": 3.09}, {"charges": "+2/+1", "above_valence_band_eV": 3.43, "below_conduction_band_eV": 2.26}, {"charges": "+1/0", "above_valence_band_eV": 3.9, "below_conduction_band_eV": 1.8}, {"charges": "0/-1", "above_valence_band_eV": 5.19, "below_conduction_band_eV": 0.5}, {"charges": "-1/-2", "above_valence_band_eV": 5.64, "below_conduction_band_eV": 0.06}], "formation_energy_with_fermi_level_at_valence_band_top_eV": {"+3": -8.27, "+2": -5.67, "+1": -2.24, "0": 1.66, "-1": 6.85, "-2": 12.49, "-3": 18.3}, "formation_energy_with_fermi_level_in_mid_gap_eV": 0.02, "growth_for_these_energies": {"favours_the_defect": "most", "chemical_potentials_from_elements_at_0_K_eV": {"W": 0.0, "Sc": -4.76}, "in_equilibrium_with": ["elemental W", "solid Sc₆WO₁₂ from Alexandria"]}, "unpaired_electrons": {"+3": 0, "+2": 1, "+1": 2, "0": 3, "-1": 2, "-2": 1}}, "bader_charges": {"method": "Bader's partition of r²SCAN's density in our DFT code, on VASP's structures and spins, in units of e. They are usually much smaller than formal charges.", "by_the_cell's_charge": {"+3": {"guest": 3.19, "atom_that_it_replaces": 2.1, "nearest_neighbours": [{"element": "O", "count": 6, "mean_charge": -1.29, "in_the_perfect_crystal": -1.4}]}, "+2": {"guest": 2.82, "atom_that_it_replaces": 2.1, "nearest_neighbours": [{"element": "O", "count": 6, "mean_charge": -1.33, "in_the_perfect_crystal": -1.4}]}, "+1": {"guest": 2.42, "atom_that_it_replaces": 2.1, "nearest_neighbours": [{"element": "O", "count": 6, "mean_charge": -1.35, "in_the_perfect_crystal": -1.4}]}, "0": {"guest": 1.98, "atom_that_it_replaces": 2.1, "nearest_neighbours": [{"element": "O", "count": 6, "mean_charge": -1.37, "in_the_perfect_crystal": -1.4}]}, "−1": {"guest": 1.64, "atom_that_it_replaces": 2.1, "nearest_neighbours": [{"element": "O", "count": 6, "mean_charge": -1.37, "in_the_perfect_crystal": -1.4}]}, "−2": {"guest": 1.3, "atom_that_it_replaces": 2.1, "nearest_neighbours": [{"element": "O", "count": 6, "mean_charge": -1.37, "in_the_perfect_crystal": -1.4}]}}}, "second_code": {"method": "Our DFT code repeated the stable states in r²SCAN as single points on VASP's structures and spins, with its own PAW files and its own energies of the elements. It then searched each for a lower electronic state, with the spin free and the atoms held. The structures, the band edges, any change in a larger supercell and any hydrogen-like estimate are taken from the first calculation, so those aren't checked.", "levels_above_valence_band": {"(+3/+2)": {"VASP_eV": 2.6, "dft_eV": 2.74, "difference_as_percent_of_the_gap": 2.4}, "(+2/+1)": {"VASP_eV": 3.43, "dft_eV": 3.54, "difference_as_percent_of_the_gap": 1.9}, "(+1/0)": {"VASP_eV": 3.9, "dft_eV": 3.96, "difference_as_percent_of_the_gap": 1.1}, "(0/−1)": {"VASP_eV": 5.19, "dft_eV": 5.2, "difference_as_percent_of_the_gap": 0.1}, "(−1/−2)": {"VASP_eV": 5.64, "dft_eV": 5.64, "difference_as_percent_of_the_gap": 0.1}}, "formation_energy_from_the_elements_in_mid_gap": {"VASP_eV": 5.01, "dft_eV": 4.79, "difference_as_percent": -4.5}, "search_by_charge": {"+3": "It found no state more than 0.05 eV lower.", "+2": "It found no state more than 0.05 eV lower.", "+1": "It found no state more than 0.05 eV lower.", "0": "It found no state more than 0.05 eV lower.", "−1": "It found no state more than 0.05 eV lower.", "−2": "It found no state more than 0.05 eV lower."}}, "g0w0": {"method": "Our DFT code ran G₀W₀ from r²SCAN, without spin–orbit coupling, on the host's own cell, with a k-mesh of 2×2×2, and on the defect's closed shells, with the supercell's 80 sites and one k-point. A closed shell's quasiparticle gives the level with the atoms held, and our own code corrects that for the cell's size, taking its charge as a point. VASP's energy of the relaxation that follows is added where an electron leaves, and subtracted where one arrives. A level that takes several electrons at once is the mean of its steps. These levels weren't converged in the cell's size or checked against measurements, and a d or f level can depend strongly on the functional from which G₀W₀ starts.", "host's_gap_eV": 6.34, "levels": {"(+3/+2)": {"r²SCAN's_level_as_percent_of_HSE06's_gap": 46, "G₀W₀'s_level_above_its_valence_band_eV": 2.75, "as_percent_of_its_gap": 43, "steps": [{"from_charge": 3, "to_charge": 2, "G₀W₀'s_level_with_the_atoms_held_eV": 3.8, "r²SCAN's_relaxation_energy_eV": 1.03, "change_in_a_larger_supercell_eV": -0.02}]}}}}, "HSE06": {"method": {"name": "HSE06 supercell at one k-point, with the atoms relaxed from where r²SCAN left them after a search in PBEsol, and corrected for its size, with r²SCAN's changes of energy in a larger supercell of 160 atoms", "program": "Our DFT code, after the semilocal runs in VASP 6.6.1, with our own scripts for the search, the relaxations and the size correction", "known_error": "As it's run here, against 33 measured levels of 4d and 5d metals on a site (21 in Si or Ge), this method was 0.12 eV off on average, or 10% of the gap (32% at worst), and mostly too high, where guessing mid-gap is 26% off. Any that it didn't find in the gap (6) count as at its edge. That passed our mark. The tests of the method as it's run here weren't blind: the calculation, and our rules for which values count, were refined after results on those cases had been seen, though nothing was fitted to them."}, "values": {"host_band_gap_eV": 5.71, "stable_charges": [3, 2, 1, 0, -1], "transition_levels": [{"charges": "+3/+2", "above_valence_band_eV": 2.7, "below_conduction_band_eV": 3.02}, {"charges": "+2/+1", "above_valence_band_eV": 3.45, "below_conduction_band_eV": 2.26}, {"charges": "+1/0", "above_valence_band_eV": 4.03, "below_conduction_band_eV": 1.68}, {"charges": "0/-1", "above_valence_band_eV": 5.47, "below_conduction_band_eV": 0.24}], "capture_of_a_carrier": {"charge_before": 3, "captures": "electron", "zero_phonon_line_eV": 3.02, "relaxation_energy_eV": 1.03, "mean_phonon_energy_meV": 86, "huang_rhys_factor": 12.1, "classical_barrier_to_nonradiative_capture_eV": 0.95, "emission_peak_if_radiative_eV": 1.98, "emission_width_at_300_K_eV": 0.73}}}, "DD-RSH-CAM": {"method": {"name": "DD-RSH-CAM supercell at one k-point, with the atoms relaxed from where r²SCAN left them after a search in PBEsol, and corrected for its size, with r²SCAN's changes of energy in a larger supercell of 160 atoms", "program": "Our DFT code, after the semilocal runs in VASP 6.6.1, with our own scripts for the search, the relaxations and the size correction", "known_error": "As it's run here, against 31 measured levels of 4d and 5d metals on a site (21 in Si or Ge), this method was 0.17 eV off on average, or 13% of the gap (32% at worst), and mostly too high, where guessing mid-gap is 25% off. Any that it didn't find in the gap (6) count as at its edge. That passed our mark. It gave no value for 2 more. The tests of the method as it's run here weren't blind: the calculation, and our rules for which values count, were refined after results on those cases had been seen, though nothing was fitted to them."}, "values": {"host_band_gap_eV": 7.28, "stable_charges": [3, 2, 1, 0, -1, -3], "further_charges_may_be_stable": true, "transition_levels": [{"charges": "+3/+2", "above_valence_band_eV": 3.3, "below_conduction_band_eV": 3.98}, {"charges": "+2/+1", "above_valence_band_eV": 4.1, "below_conduction_band_eV": 3.17}, {"charges": "+1/0", "above_valence_band_eV": 4.72, "below_conduction_band_eV": 2.56}, {"charges": "0/-1", "above_valence_band_eV": 6.52, "below_conduction_band_eV": 0.76}, {"charges": "-1/-3", "above_valence_band_eV": 7.07, "below_conduction_band_eV": 0.21}], "capture_of_a_carrier": {"charge_before": 3, "captures": "electron", "zero_phonon_line_eV": 3.98, "relaxation_energy_eV": 1.17, "mean_phonon_energy_meV": 89, "huang_rhys_factor": 13.1, "classical_barrier_to_nonradiative_capture_eV": 1.69, "emission_peak_if_radiative_eV": 2.81, "emission_width_at_300_K_eV": 0.78}}}}, "formation_energy_from_the_elements_in_mid_gap": {"about": "The guest comes from its element at 0 K, and any atom that it replaces returns to its own, so no compound limits their chemical potentials. The Fermi level is in the middle of HSE06's gap, and each method has its own lowest charge there. The elements have r²SCAN's structures and magnetic orders in each method, but for weak moments and moves worth under 0.05 eV, and any change that r²SCAN found in a larger supercell is added in each. Unless it's noted otherwise, the r²SCAN and rev-vdW-DF2 values are VASP's, shifted by our DFT code's difference from it on single points in r²SCAN. The HSE06 value comes from the same code and supercells as its levels, with no dispersion forces. The rev-vdW-DF2 value comes from single points in VASP on r²SCAN's structures and spins, at each charge within 0.5 eV of the lowest in r²SCAN. HSE06's and rev-vdW-DF2's formation energies haven't been checked against measurements. HSE06's value rests on elemental Sc and W, and a hybrid is poorly suited to a metal with partly filled d bands. The shift of VASP's values is 0.22 eV downwards.", "r²SCAN": {"program": "VASP, shifted towards our DFT code", "charge": 2, "energy_eV": 4.79}, "HSE06": {"program": "our DFT code", "charge": 2, "energy_eV": 4.82, "by_charge_with_fermi_level_at_valence_band_top_eV": {"+3": -3.59, "+2": -0.89, "+1": 2.56, "0": 6.59, "−1": 12.06}}, "rev-vdW-DF2": {"program": "VASP, shifted towards our DFT code", "charge": 2, "energy_eV": 4.97}, "agreement": {"on_the_sign": "they agree", "spread_eV": 0.18, "spread_as_percent_of_the_mean_size": 4}}, "explaining_quantities": {"about": "These are for the first supercell, and the charges that came out stable, except those whose energy is only an estimate. Each functional relaxes from the last one's structure, and stops once it's predicted to gain under 8 meV more (16 in r²SCAN, after its first step), so distances may be a few hundredths of an Å off its own minimum, or still the last one's. One k-point can split bonds that should be equal, by as much as 6% for a soft centre in a narrow gap, and so a splitting of that size doesn't show a real distortion. A guest's move off its site may be false too. Orbitals are Kohn–Sham ones at the supercell's one k-point, which misses the band edges, and count from that functional's own valence-band top with no correction for the cell's charge, so they aren't transition levels. The nearest atoms needn't all be bonded.", "host_band_edges_on_r²SCAN's_structure_with_the_mean_potentials_aligned": {"r²SCAN": {"valence_band_top_eV": 0.0, "conduction_band_bottom_eV": 4.45}, "HSE06": {"valence_band_top_eV": -0.68, "conduction_band_bottom_eV": 5.02}}, "host_static_permittivity_in_r²SCAN_principal_values": [15.6, 15.6, 15.6], "r²SCAN": {"moments_and_shares": "within VASP's atomic spheres", "nearest_atoms_of_the_replaced_atom_Å": {"O": [2.12, 2.12, 2.12, 2.12, 2.12, 2.12]}, "by_charge": {"+3": {"nearest_atoms_Å": {"O": [1.92, 1.92, 1.92, 1.92, 1.92, 1.93]}, "guest_off_its_site_Å": 0.01, "largest_move_of_a_host_atom_Å": 0.23, "the_cell's_moment_μB": 0, "highest_filled_orbital": {"eV": -0.17, "percent_on_the_guest": 0}, "lowest_empty_orbital": {"eV": 2.81, "percent_on_the_guest": 70}}, "+2": {"no_atom_moved_in_this_functional": true, "nearest_atoms_Å": {"O": [1.99, 1.99, 1.99, 1.99, 1.99, 1.99]}, "guest_off_its_site_Å": 0.0, "largest_move_of_a_host_atom_Å": 0.13, "the_cell's_moment_μB": 1, "moment_on_the_guest_μB": 0.81, "highest_filled_orbital": {"eV": 2.3, "percent_on_the_guest": 70}, "lowest_empty_orbital": {"eV": 3.25, "percent_on_the_guest": 74}}, "+1": {"nearest_atoms_Å": {"O": [2.03, 2.03, 2.06, 2.06, 2.07, 2.07]}, "guest_off_its_site_Å": 0.0, "largest_move_of_a_host_atom_Å": 0.09, "the_cell's_moment_μB": 2, "moment_on_the_guest_μB": 1.63, "highest_filled_orbital": {"eV": 2.93, "percent_on_the_guest": 74}, "lowest_empty_orbital": {"eV": 3.47, "percent_on_the_guest": 75}}, "0": {"nearest_atoms_Å": {"O": [2.13, 2.13, 2.13, 2.13, 2.13, 2.13]}, "guest_off_its_site_Å": 0.0, "largest_move_of_a_host_atom_Å": 0.03, "the_cell's_moment_μB": 3, "moment_on_the_guest_μB": 2.41, "highest_filled_orbital": {"eV": 3.14, "percent_on_the_guest": 76}, "lowest_empty_orbital": {"eV": 4.66, "percent_on_the_guest": 4}}, "-1": {"nearest_atoms_Å": {"O": [2.12, 2.12, 2.12, 2.19, 2.19, 2.19]}, "guest_off_its_site_Å": 0.27, "largest_move_of_a_host_atom_Å": 0.15, "the_cell's_moment_μB": 2, "moment_on_the_guest_μB": 1.86, "highest_filled_orbital": {"eV": 3.61, "percent_on_the_guest": 43}, "lowest_empty_orbital": {"eV": 4.71, "percent_on_the_guest": 0}}, "-2": {"nearest_atoms_Å": {"O": [2.13, 2.14, 2.14, 2.15, 2.26, 2.31]}, "guest_off_its_site_Å": 0.4, "largest_move_of_a_host_atom_Å": 0.35, "the_cell's_moment_μB": 1, "moment_on_the_guest_μB": 1.09, "highest_filled_orbital": {"eV": 4.05, "percent_on_the_guest": 52}, "lowest_empty_orbital": {"eV": 4.75, "percent_on_the_guest": 1}}}}, "HSE06": {"moments_and_shares": "Hirshfeld's and Voronoi's, in our DFT code", "nearest_atoms_of_the_replaced_atom_Å": {"O": [2.12, 2.12, 2.12, 2.12, 2.12, 2.12]}, "by_charge": {"+3": {"nearest_atoms_Å": {"O": [1.92, 1.92, 1.92, 1.92, 1.92, 1.92]}, "guest_off_its_site_Å": 0.0, "largest_move_of_a_host_atom_Å": 0.23, "the_cell's_moment_μB": 0, "highest_filled_orbital": {"eV": -0.18, "percent_on_the_guest": 0}, "lowest_empty_orbital": {"eV": 4.09, "percent_on_the_guest": 56}}, "+2": {"nearest_atoms_Å": {"O": [1.98, 1.98, 1.98, 1.98, 1.98, 1.98]}, "guest_off_its_site_Å": 0.0, "largest_move_of_a_host_atom_Å": 0.14, "the_cell's_moment_μB": 1, "moment_on_the_guest_μB": 0.74, "highest_filled_orbital": {"eV": 2.41, "percent_on_the_guest": 58}, "lowest_empty_orbital": {"eV": 4.59, "percent_on_the_guest": 58}}, "+1": {"nearest_atoms_Å": {"O": [2.03, 2.03, 2.05, 2.05, 2.08, 2.08]}, "guest_off_its_site_Å": 0.0, "largest_move_of_a_host_atom_Å": 0.1, "the_cell's_moment_μB": 2, "moment_on_the_guest_μB": 1.51, "highest_filled_orbital": {"eV": 3.08, "percent_on_the_guest": 61}, "lowest_empty_orbital": {"eV": 4.92, "percent_on_the_guest": 59}}, "0": {"nearest_atoms_Å": {"O": [2.13, 2.13, 2.13, 2.13, 2.13, 2.13]}, "guest_off_its_site_Å": 0.0, "largest_move_of_a_host_atom_Å": 0.03, "the_cell's_moment_μB": 3, "moment_on_the_guest_μB": 2.26, "highest_filled_orbital": {"eV": 3.38, "percent_on_the_guest": 63}, "lowest_empty_orbital": {"eV": 5.92, "percent_on_the_guest": 2}}, "-1": {"nearest_atoms_Å": {"O": [2.12, 2.12, 2.12, 2.19, 2.19, 2.19]}, "guest_off_its_site_Å": 0.23, "largest_move_of_a_host_atom_Å": 0.15, "the_cell's_moment_μB": 2, "moment_on_the_guest_μB": 1.84, "highest_filled_orbital": {"eV": 4.28, "percent_on_the_guest": 27}, "lowest_empty_orbital": {"eV": 5.99, "percent_on_the_guest": 0}}}}, "DD-RSH-CAM": {"moments_and_shares": "Hirshfeld's and Voronoi's, in our DFT code", "nearest_atoms_of_the_replaced_atom_Å": {"O": [2.12, 2.12, 2.12, 2.12, 2.12, 2.12]}, "by_charge": {"+3": {"nearest_atoms_Å": {"O": [1.91, 1.91, 1.91, 1.91, 1.91, 1.91]}, "guest_off_its_site_Å": 0.0, "largest_move_of_a_host_atom_Å": 0.24, "the_cell's_moment_μB": 0, "highest_filled_orbital": {"eV": -0.19, "percent_on_the_guest": 0}, "lowest_empty_orbital": {"eV": 5.38, "percent_on_the_guest": 57}}, "+2": {"nearest_atoms_Å": {"O": [1.97, 1.98, 1.98, 1.98, 1.98, 1.98]}, "guest_off_its_site_Å": 0.0, "largest_move_of_a_host_atom_Å": 0.15, "the_cell's_moment_μB": 1, "moment_on_the_guest_μB": 0.76, "highest_filled_orbital": {"eV": 2.37, "percent_on_the_guest": 58}, "lowest_empty_orbital": {"eV": 5.89, "percent_on_the_guest": 59}}, "+1": {"nearest_atoms_Å": {"O": [2.02, 2.02, 2.05, 2.05, 2.07, 2.07]}, "guest_off_its_site_Å": 0.0, "largest_move_of_a_host_atom_Å": 0.1, "the_cell's_moment_μB": 2, "moment_on_the_guest_μB": 1.54, "highest_filled_orbital": {"eV": 3.09, "percent_on_the_guest": 62}, "lowest_empty_orbital": {"eV": 6.24, "percent_on_the_guest": 60}}, "0": {"nearest_atoms_Å": {"O": [2.14, 2.14, 2.14, 2.14, 2.14, 2.14]}, "guest_off_its_site_Å": 0.0, "largest_move_of_a_host_atom_Å": 0.03, "the_cell's_moment_μB": 3, "moment_on_the_guest_μB": 2.33, "highest_filled_orbital": {"eV": 3.41, "percent_on_the_guest": 65}, "lowest_empty_orbital": {"eV": 7.47, "percent_on_the_guest": 6}}, "-1": {"nearest_atoms_Å": {"O": [2.13, 2.13, 2.13, 2.19, 2.19, 2.19]}, "guest_off_its_site_Å": 0.2, "largest_move_of_a_host_atom_Å": 0.15, "the_cell's_moment_μB": 2, "moment_on_the_guest_μB": 1.99, "highest_filled_orbital": {"eV": 4.93, "percent_on_the_guest": 23}, "lowest_empty_orbital": {"eV": 7.56, "percent_on_the_guest": 0}}, "-3": {"nearest_atoms_Å": {"O": [2.21, 2.22, 2.24, 2.27, 2.32, 2.43]}, "guest_off_its_site_Å": 0.43, "largest_move_of_a_host_atom_Å": 0.42, "the_cell's_moment_μB": 0, "highest_filled_orbital": {"eV": 5.0, "percent_on_the_guest": 60}, "lowest_empty_orbital": {"eV": 7.56, "percent_on_the_guest": 5}}}}}, "structure": {"host": {"relaxed_in": "r²SCAN", "relaxed_by": "our DFT code", "cell": {"a": 9.834}, "sites": [["Sc", "8a", 0, 0, 0], ["Sc", "24d", 0.2859, 0, 0.25], ["O", "48e", 0.0955, 0.1415, 0.6312]], "starting_structure": "a measured one from the Crystallography Open Database"}, "defect_in_r²SCAN": {"supercell_vectors_Å": [[0.0, 0.0, -9.834], [0.0, 9.834, 0.0], [9.834, 0.0, 0.0]], "the_16_nearest_atoms_from_the_guest_by_charge_Å": {"+3": [["O", -0.75, 1.29, 1.2], ["O", -1.21, 0.75, -1.29], ["O", 1.29, 1.2, -0.76], ["O", 1.21, -0.76, 1.28], ["O", -1.29, -1.21, 0.75], ["O", 0.76, -1.29, -1.21], ["Sc", -2.13, 0.0, 2.5], ["Sc", -2.5, 2.13, 0.0], ["Sc", 0.0, -2.51, 2.13], ["Sc", 0.0, 2.51, -2.14], ["Sc", 2.51, -2.14, 0.0], ["Sc", 2.14, 0.0, -2.52], ["Sc", 0.05, 2.49, 2.83], ["Sc", 2.84, 0.05, 2.49], ["Sc", 2.5, 2.83, 0.05], ["Sc", -2.84, -0.05, -2.5]], "+2": [["O", 0.84, -1.32, -1.23], ["O", -0.84, 1.32, 1.23], ["O", 1.23, -0.84, 1.32], ["O", 1.32, 1.23, -0.84], ["O", -1.23, 0.84, -1.32], ["O", -1.32, -1.23, 0.84], ["Sc", 0.0, 2.5, -2.12], ["Sc", 2.12, 0.0, -2.5], ["Sc", -2.12, 0.0, 2.5], ["Sc", -2.5, 2.12, 0.0], ["Sc", 2.5, -2.12, 0.0], ["Sc", 0.0, -2.5, 2.12], ["Sc", 2.83, 0.03, 2.48], ["Sc", 2.48, 2.83, 0.04], ["Sc", 0.04, 2.48, 2.83], ["Sc", -2.83, -0.04, -2.48]], "+1": [["O", -1.24, 0.87, -1.35], ["O", 1.25, -0.87, 1.35], ["O", -0.91, 1.34, 1.28], ["O", 0.91, -1.34, -1.28], ["O", -1.38, -1.24, 0.92], ["O", 1.38, 1.24, -0.92], ["Sc", -2.47, 2.11, 0.02], ["Sc", 0.0, -2.47, 2.1], ["Sc", 0.0, 2.47, -2.1], ["Sc", 2.47, -2.11, -0.02], ["Sc", 2.13, 0.0, -2.49], ["Sc", -2.13, 0.0, 2.49], ["Sc", -2.46, -2.81, -0.01], ["Sc", 2.46, 2.81, 0.01], ["Sc", -0.02, -2.47, -2.81], ["Sc", -2.82, -0.03, -2.47]], "0": [["O", -0.96, 1.4, 1.29], ["O", -1.4, -1.29, 0.96], ["O", 0.96, -1.4, -1.29], ["O", -1.29, 0.97, -1.4], ["O", 1.4, 1.29, -0.96], ["O", 1.29, -0.97, 1.4], ["Sc", 2.11, 0.0, -2.47], ["Sc", -2.11, 0.0, 2.47], ["Sc", -2.47, 2.11, 0.0], ["Sc", 0.0, -2.47, 2.11], ["Sc", 2.47, -2.11, 0.0], ["Sc", 0.0, 2.47, -2.11], ["Sc", -2.8, 0.0, -2.45], ["Sc", 2.46, 2.8, 0.0], ["Sc", -2.45, -2.8, 0.0], ["Sc", 2.8, 0.0, 2.46]], "-1": [["O", -1.22, 1.3, 1.14], ["O", 1.14, -1.22, 1.3], ["O", 1.3, 1.14, -1.22], ["O", -1.49, -1.39, 0.79], ["O", 0.79, -1.49, -1.39], ["O", -1.39, 0.79, -1.49], ["Sc", -2.27, -0.16, 2.3], ["Sc", 2.3, -2.27, -0.16], ["Sc", -0.16, 2.3, -2.27], ["Sc", 1.96, -0.17, -2.64], ["Sc", -2.64, 1.97, -0.17], ["Sc", -0.17, -2.64, 1.97], ["Sc", 2.21, 2.59, -0.06], ["Sc", 2.58, -0.06, 2.21], ["Sc", -0.07, 2.21, 2.59], ["O", 0.73, 3.46, 1.15]], "-2": [["O", -1.27, 1.44, 0.92], ["O", 1.25, -1.3, 1.14], ["O", 1.3, 1.08, -1.32], ["O", -1.47, -1.47, 0.56], ["O", -1.37, 0.73, -1.64], ["O", 0.8, -1.53, -1.53], ["Sc", -2.14, -0.16, 2.08], ["Sc", 0.03, 2.04, 2.35], ["Sc", -0.13, -2.65, 1.79], ["Sc", -0.13, 2.23, -2.41], ["Sc", 2.33, -2.31, -0.33], ["Sc", -2.65, 1.95, -0.39], ["Sc", 2.65, -0.14, 2.06], ["Sc", 2.24, 2.53, -0.23], ["Sc", 1.98, -0.21, -2.76], ["O", 0.79, 3.41, 0.98]]}}}, "notes": {"on all the methods": ["Charges from +3 to −3 were calculated, in a supercell of 80 atoms whose images lie 9.8 Å apart. There, at one mean-value k-point, away from Γ, VASP relaxed 104 defect structures with PBEsol, and then, with r²SCAN, the best at each charge that the defect held. A relaxation stops, often at its first step in the second functional, once it is predicted to gain under 4 meV more in the first or 8 meV in the second (16 after its first step), and that gain is counted. One that runs out of steps may have up to 50 meV left. The size correction (after Kumagai and Oba) uses a static permittivity of 15.6. Of the structures in PBEsol, 36 began from random distortions on the reported site, at charges of +3, +2, +1, 0, −1, −2 and −3, and one of these came to no usable end. Where PBEsol left other forms near the best there, the lowest few were relaxed in r²SCAN too. Last, one in PBEsol began from the best structure of a nearby charge. That stage found no clearly lower state that is counted. Each of two sites of Sc had its own search through the charges. The numbers here are for the site Sc1, on which the defect costs least in r²SCAN, to within 0.05 eV, at a charge of 0.", "The levels on the other site are only for information, and are from r²SCAN's energies in the first supercell, counted from HSE06's valence-band top. On Sc2 it costs 0.02 eV less in mid-gap, and has (+3/+2) at 2.94 eV; (+2/+1) at 3.46 eV; (+1/0) at 4.25 eV; (0/−1) at 4.79 eV; (−1/−2) at 5.24 eV; (−2/−3) at 5.50 eV.", "Only the nearest neighbours are listed, so longer bonds may be left out.", "An element's sites are numbered in the order in which the structure lists them.", "Every value leaves out spin–orbit coupling, which in r²SCAN hardly changes the host's gap. It is strong in the 5d shell of W, so any level or spin that involves that shell is less sure.", "The host was relaxed with its symmetry kept. On a coarser k-mesh that both codes took, VASP's gap with the supercell's PAW files differs from our DFT code's in HSE06 by −0.010 eV (−0.2%), and in DD-RSH-CAM by +0.015 eV (+0.2%).", "DD-RSH-CAM's share of exact exchange comes from the electronic permittivity in r²SCAN, and wasn't made self-consistent. Fitted to the screening in the random-phase approximation on r²SCAN's bands, its inverse range is 1.45 Å⁻¹.", "The search can still miss a lower structure. In 91 settled defects of a random sample, twelve further random starting structures at each charge that they held lowered the least energy at some Fermi level by over 0.1 eV in 11, in r²SCAN's first supercell. The median of those falls was 0.4 eV (17% of the gap), and the largest 1.9 eV. Counting unstable charges too, 27 of 424 states fell by over 0.1 eV. This record's values include no such further random structures.", "To scale any error here, 0.1 eV is 1.8% of this crystal's gap in HSE06. The tests and other runs of ours that the methods' notes cite mostly used earlier builds of the programs."], "on r²SCAN": ["Aligned by the mean electrostatic potential, HSE06's valence-band top lies 0.68 eV below r²SCAN's, and its conduction-band bottom 0.57 eV above r²SCAN's, whose gap is 4.45 eV with the supercell's settings. Unless it is said below, a deep level stays put while those edges move, so its depth changes by that edge's shift.", "With r²SCAN, VASP also relaxed the states that are stable or nearly so in a larger supercell, of 160 atoms whose images lie 13.9 Å apart, and corrected them likewise. That changed their energies by +0.05 eV at +3, +0.03 eV at +2, 0.00 eV at +1, +0.01 eV at 0, +0.01 eV at −1, +0.06 eV at −2 and +0.14 eV at −3. The results include those changes, while the structures and the relaxation that follows a capture are the first cell's. Any other charge takes the change of the nearest one that was repeated. Counting from the valence-band top, the first cell alone gave (+3/+2) at 2.61 eV; (+2/+1) at 3.46 eV; (+1/0) at 3.89 eV; (0/−1) at 5.19 eV; (−1/−2) at 5.59 eV.", "At a charge of +3, it has 6 O at 1.92 Å, where Sc had 6 O at 2.12 Å. At a charge of +2, with one unpaired electron and 84% of the atoms' spin on one W, it has 6 O at 1.99 Å, where Sc had 6 O at 2.12 Å. At a charge of +1, with two unpaired electrons and 86% of the atoms' spin on one W, it has 6 O at 2.03 to 2.07 Å, where Sc had 6 O at 2.12 Å. At a charge of 0, with three unpaired electrons and 86% of the atoms' spin on one W, it has 6 O at 2.13 Å, where Sc had 6 O at 2.12 Å. At a charge of −1, with two unpaired electrons and 83% of the atoms' spin on one W, it has 6 O at 2.12 to 2.19 Å, where Sc had 6 O at 2.12 Å, and lies 0.3 Å off the site.", "At a charge of +3 the defect can capture an electron from the conduction-band bottom, which frees 3.10 eV. Of that relaxation, 0.35 eV is the correction for the cell's size, mostly for the ions' polarisation beyond it. The motion and its forces are only those within the cell. By the forces that set off that motion, the phonons' mean energy is 87 meV, and so the Huang–Rhys factor is 12. That makes the band 0.71 eV wide at half its height in the cold, and 0.73 eV at 300 K. The two states' parabolas cross 1.0 eV up, which is the classical barrier to capture without light. Any error in HSE06's gap passes into these energies. Stiff modes rule the phonons' mean energy, so the Huang–Rhys factor is a lower bound. This isn't the light of a transition within W's own d or f shells, which wasn't calculated. In our tests of an earlier version of this method in GaN, emission peaks were 0.15 to 0.9 eV too low, or 4 to 26% of its gap.", "Where W has a partly filled d or f shell, its levels are less sure, since r²SCAN misplaces such a shell. That near the conduction-band bottom, and at so high a charge, (−1/−2) may not lie in the gap at all, given the error of the correction for the cell's size.", "O₂ is taken as no richer than at 1000 K and 1 bar, and all else is at 0 K. With the Fermi level less than 2.83 eV above the valence-band top its energy is below zero, so it would form until it had pushed the Fermi level back.", "At a charge of −3, where it isn't stable, the last carriers may be the band's own, which only so small a cell holds near the defect. The level (0/−1) lies inside r²SCAN's own conduction band, and would leave the gap if it moved with that edge to HSE06's. The level (−1/−2) lies inside r²SCAN's own conduction band, and would leave the gap if it moved with that edge to HSE06's. Its structure at a charge of −2 isn't described here, and may differ by bonds that are broken or made. HSE06 often makes so wide a gap too narrow, by a few tenths of an eV or, in the widest, by over 2 eV, so levels may lie further from one edge or both than is given, and one just inside the true gap may be missed. The edges' error also passes into the formation energies of charged states, and of those with a shallow or localised carrier.", "The chemical potentials rest on energies at 0 K in r²SCAN, by our DFT code, of the elements, the host and any competing phases, each relaxed within its symmetry and searched for lower magnetic states in small cells. Those phases were picked from lists of known and predicted crystals by earlier calculations and learned potentials' estimates, so one may have been missed. Unmeasured cells that seem to be only the host with a little of the guest weren't counted."], "on HSE06": ["Our DFT code then relaxed the perfect cell and seven of the defect's structures in HSE06, on the same lattice. The perfect cell's atoms moved by up to 0.01 Å, which gained 0.01 eV, and the defect's structures were given the same moves beforehand. The valence-band top and the gap of 5.71 eV are HSE06's by our DFT code for the crystal's own cell, whose atoms were relaxed likewise, but on a k-mesh and with its symmetry kept. That widened the gap by 0.02 eV.", "At each structure's end our DFT code searched for a lower electronic state, with the net spin free. The atoms were held in that search, so it can miss a state that is lower only once they have moved. For the states that count it found none more than 0.03 eV lower.", "With r²SCAN, VASP also relaxed the states that are stable or nearly so in a larger supercell, of 160 atoms whose images lie 13.9 Å apart, and corrected them likewise. That changed their energies by +0.05 eV at +3, +0.03 eV at +2, 0.00 eV at +1, +0.01 eV at 0, +0.01 eV at −1, +0.06 eV at −2 and +0.14 eV at −3. HSE06 wasn't run in that cell, and its energies at those charges are given the same changes. Any other charge takes the change of the nearest one that was repeated.", "As the Fermi level rises through the gap, the defect's charge goes from +3 to +2, then +1, then 0, then −1. (+3/+2) lies 2.70 eV above the valence-band top and 3.02 eV below the conduction-band bottom. (+2/+1) lies 3.45 eV above the valence-band top and 2.26 eV below the conduction-band bottom. (+1/0) lies 4.03 eV above the valence-band top and 1.68 eV below the conduction-band bottom. (0/−1) lies 5.47 eV above the valence-band top and 0.24 eV below the conduction-band bottom.", "Counting from the valence-band top, the study from r²SCAN's energies, in HSE06's gap of 5.69 eV on r²SCAN's structure, has (+3/+2) at 2.60 eV; (+2/+1) at 3.43 eV; (+1/0) at 3.90 eV; (0/−1) at 5.19 eV; (−1/−2) at 5.64 eV.", "At a charge of +3, it has 6 O at 1.92 Å, where Sc had 6 O at 2.12 Å. At a charge of +2, with one unpaired electron and 74% of the atoms' spin on one W, it has 6 O at 1.98 Å, where Sc had 6 O at 2.12 Å. At a charge of +1, with two unpaired electrons and 76% of the atoms' spin on one W, it has 6 O at 2.03 to 2.08 Å, where Sc had 6 O at 2.12 Å. At a charge of 0, with three unpaired electrons and 75% of the atoms' spin on one W, it has 6 O at 2.13 Å, where Sc had 6 O at 2.12 Å. At a charge of −1, with two unpaired electrons and 71% of the atoms' spin on one W, it has 6 O at 2.12 to 2.19 Å, where Sc had 6 O at 2.12 Å.", "The defect's own relaxation in HSE06 gained 0.02 eV at +3, 0.01 eV at +2, 0.03 eV at +1, 0.00 eV at 0, 0.02 eV at −1, 0.04 eV at −2 and 0.10 eV at −3.", "At a charge of +3 the defect can capture an electron from the conduction-band bottom, which frees 3.02 eV. Of that relaxation, 0.32 eV is the correction for the cell's size, mostly for the ions' polarisation beyond it. The motion and its forces are only those within the cell. By the forces that set off that motion, the phonons' mean energy is 86 meV, and so the Huang–Rhys factor is 12. That makes the band 0.70 eV wide at half its height in the cold, and 0.73 eV at 300 K. The two states' parabolas cross 0.95 eV up, which is the classical barrier to capture without light. Any error in HSE06's gap passes into these energies. Stiff modes rule the phonons' mean energy, so the Huang–Rhys factor is a lower bound. This isn't the light of a transition within W's own d or f shells, which wasn't calculated. This hybrid's light, as it's calculated here, wasn't checked against measurement.", "Where W has a partly filled d or f shell, its levels are less sure, since its starting structures and spins come from semilocal functionals, and a hybrid too can misplace such a shell.", "HSE06 often makes so wide a gap too narrow, by a few tenths of an eV or, in the widest, by over 2 eV, so levels may lie further from one edge or both than is given, and one just inside the true gap may be missed."], "on DD-RSH-CAM": ["Our DFT code then relaxed the perfect cell and seven of the defect's structures in DD-RSH-CAM, on the same lattice. The perfect cell's atoms moved by up to 0.01 Å, which gained 0.05 eV, and the defect's structures were given the same moves beforehand. The valence-band top and the gap of 7.28 eV are DD-RSH-CAM's by our DFT code for the crystal's own cell, whose atoms were relaxed likewise, but on a k-mesh and with its symmetry kept. That widened the gap by 0.05 eV. DD-RSH-CAM's share of exact exchange falls from 100% at short range to 24% at long range, which is the inverse of the crystal's electronic permittivity, and is half way between at 0.3 Å.", "At each structure's end our DFT code searched for a lower electronic state, with the net spin free. The atoms were held in that search, so it can miss a state that is lower only once they have moved. For the states that count it found none more than 0.03 eV lower.", "With r²SCAN, VASP also relaxed the states that are stable or nearly so in a larger supercell, of 160 atoms whose images lie 13.9 Å apart, and corrected them likewise. That changed their energies by +0.05 eV at +3, +0.03 eV at +2, 0.00 eV at +1, +0.01 eV at 0, +0.01 eV at −1, +0.06 eV at −2 and +0.14 eV at −3. DD-RSH-CAM wasn't run in that cell, and its energies at those charges are given the same changes. Any other charge takes the change of the nearest one that was repeated.", "As the Fermi level rises through the gap, the defect's charge goes from +3 to +2, then +1, then 0, then −1, then −3. (+3/+2) lies 3.30 eV above the valence-band top and 3.98 eV below the conduction-band bottom. (+2/+1) lies 4.10 eV above the valence-band top and 3.17 eV below the conduction-band bottom. (+1/0) lies 4.72 eV above the valence-band top and 2.56 eV below the conduction-band bottom. (0/−1) lies 6.52 eV above the valence-band top and 0.76 eV below the conduction-band bottom. (−1/−3) lies 7.07 eV above the valence-band top and 0.21 eV below the conduction-band bottom. It takes more than one electron at once, but there the charge −2 lies 0.01 eV higher, so near that a negative U isn't shown.", "Counting from the valence-band top, the study from r²SCAN's energies, in HSE06's gap of 5.7 eV, has (+3/+2) at 2.60 eV; (+2/+1) at 3.43 eV; (+1/0) at 3.90 eV; (0/−1) at 5.19 eV; (−1/−2) at 5.64 eV. That puts (+3/+2) 3.10 eV, (+2/+1) 2.26 eV, (+1/0) 1.80 eV, (0/−1) 0.50 eV and (−1/−2) 0.06 eV below HSE06's conduction-band bottom.", "At a charge of +3, it has 6 O at 1.91 Å, where Sc had 6 O at 2.12 Å. At a charge of +2, with one unpaired electron and 76% of the atoms' spin on one W, it has 6 O at 1.98 Å, where Sc had 6 O at 2.12 Å. At a charge of +1, with two unpaired electrons and 77% of the atoms' spin on one W, it has 6 O at 2.02 to 2.07 Å, where Sc had 6 O at 2.12 Å. At a charge of 0, with three unpaired electrons and 78% of the atoms' spin on one W, it has 6 O at 2.14 Å, where Sc had 6 O at 2.12 Å. At a charge of −1, with two unpaired electrons and 70% of the atoms' spin on one W, it has 6 O at 2.13 to 2.19 Å, where Sc had 6 O at 2.12 Å.", "The defect's own relaxation in DD-RSH-CAM gained 0.06 eV at +3, 0.03 eV at +2, 0.03 eV at +1, 0.01 eV at 0, 0.05 eV at −1, 0.08 eV at −2 and 0.24 eV at −3.", "At a charge of +3 the defect can capture an electron from the conduction-band bottom, which frees 3.98 eV. The atoms then move, by 1.3 amu^½ Å in mass-weighted distance, and give 1.17 eV to phonons, so the emission peaks at 2.81 eV. Of that relaxation, 0.34 eV is the correction for the cell's size, mostly for the ions' polarisation beyond it. The motion and its forces are only those within the cell. By the forces that set off that motion, the phonons' mean energy is 89 meV, and so the Huang–Rhys factor is 13. That makes the band 0.76 eV wide at half its height in the cold, and 0.78 eV at 300 K. The two states' parabolas cross 1.7 eV up, which is the classical barrier to capture without light. Any error in DD-RSH-CAM's gap passes into these energies. Stiff modes rule the phonons' mean energy, so the Huang–Rhys factor is a lower bound. This isn't the light of a transition within W's own d or f shells, which wasn't calculated. This hybrid's light, as it's calculated here, wasn't checked against measurement.", "Where W has a partly filled d or f shell, its levels are less sure, since its starting structures and spins come from semilocal functionals, and a hybrid too can misplace such a shell. That near the conduction-band bottom, and at so high a charge, (−1/−3) may not lie in the gap at all, given the error of the correction for the cell's size.", "In our tests on oxides of Zn, Cd or main-group metals, DD-RSH-CAM's gap was usually wider than the measured one, in nine of them by 0.7 eV on average. So this gap may be too wide, and levels may lie nearer one edge or both than is given."]}, "run_times": ["HSE06 single point, with a search for lower states, in our DFT code (80 atoms): 18 s on one H200.", "HSE06 relaxation, with a search for lower states, in our DFT code (80 atoms): 15 s on one H200.", "HSE06 band edges of the host in our DFT code (40 atoms): 44 s on 16 vCPUs (AMD EPYC).", "HSE06 relaxation of the host's own cell in our DFT code (40 atoms): 368 s on 8 vCPUs (Intel Xeon).", "HSE06 band edges of the host in our DFT code (40 atoms): 79 s on 8 vCPUs (AMD EPYC).", "HSE06 relaxation, with a search for lower states, in our DFT code, 7 runs (80 atoms): 690 to 7,367 s each on 8 vCPUs (AMD EPYC, Intel Xeon).", "DD-RSH-CAM single point, with a search for lower states, in our DFT code, 2 runs (80 atoms): 509 to 1,497 s each on 8 vCPUs (AMD EPYC).", "DD-RSH-CAM relaxation, with a search for lower states, in our DFT code, 8 runs (80 atoms): 453 to 7,951 s each on 8 vCPUs (AMD EPYC, Intel Xeon).", "DD-RSH-CAM band edges of the host in our DFT code, 2 runs (40 atoms): 67 to 193 s each on 16 vCPUs (AMD EPYC, Intel Xeon).", "DD-RSH-CAM relaxation of the host's own cell in our DFT code (40 atoms): 847 s on 8 vCPUs (Intel Xeon).", "HSE06 single point, with a search for lower states, in our DFT code (80 atoms): 813 s on 8 vCPUs (AMD EPYC).", "HSE06 single point of a reference in our DFT code, 2 runs (1 to 2 atoms): 19 to 34 s each on 8 vCPUs (AMD EPYC).", "r²SCAN single point, with a search for lower states, in our DFT code, 7 runs (80 atoms): 55 to 183 s each on 8 vCPUs (AMD EPYC, Intel Xeon).", "r²SCAN single point of a reference in our DFT code, 2 runs (1 to 2 atoms): 4 to 11 s each on 8 vCPUs (AMD EPYC).", "G₀W₀ of the host in our DFT code (40 atoms): 17 s on 16 vCPUs (AMD EPYC).", "G₀W₀ of a doped supercell in our DFT code (80 atoms): 269 s on 16 vCPUs (Intel Xeon)."]}